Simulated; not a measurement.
{"formula": "Sb2Te2O7", "space_group": "C2/m", "property": "refractive index and optical absorption", "method": {"name": "r²SCAN+rVV10 by independent particles, moved to HSE06's gap, without excitons, local fields, phonons or spin–orbit coupling", "program": "dft", "known_error": "In our tests on 54 crystals with direct gaps over 1.2 eV, it missed the refractive index measured below the gap by 3% on average, while Abbe numbers were about a quarter too high, and absorption near the edge was often only half the measured."}, "notes": ["Local fields would lower the index and the absorption most for light polarised perpendicular to its chains. If p, d or f levels of Sb and Te form a band edge, spin–orbit coupling mixes them, which can brighten a weak or forbidden transition, though not one that parity forbids, and can shrink the spread between polarisations.", "The onsets share the error of HSE06's gap. In our tests on 31 oxides and halides of Zn, Cd, Ga, In, Ge, Sn or Sb, HSE06's gap was nearly always narrower than the measured one, by 0.55 eV on average.", "Coordinates of k are in the reciprocal axes of the conventional cell.", "The remaining notes are on the crystal's structure and ground state.", "The gap in r²SCAN+rVV10 is typically 20 to 30% too narrow, by our tests."], "caution": "Some of these results are doubtful; see the notes after them.", "values": {"refractive_index_at_long_wavelengths": 2.19, "electronic_permittivity": 4.81, "refractive_index_at_589_nm": 2.28, "refractive_index_at_589_nm_by_polarisation": {"at 16° from c": 2.15, "along b": 2.21, "at 27° from a": 2.45}, "birefringence_at_long_wavelengths": 0.256, "birefringence_at_589_nm": 0.296, "abbe_number": 19, "onset_of_direct_absorption_at_1_per_μm_eV": 3.54, "onset_above_band_gap_eV": 0.06, "onset_of_direct_absorption_at_10_per_μm_eV": 4.39, "direct_absorption_at_589_nm_per_μm": 0, "efficiency_of_an_ideal_solar_cell_0.5_μm_thick_by_direct_absorption_percent": 1.1}, "structure": {"cell": {"a": 8.134, "b": 7.549, "c": 5.798, "beta": 100.29}, "sites": [["Sb", "4g", 0, 0.2847, 0], ["Te", "4i", 0.2443, 0, 0.5604], ["O", "2c", 0, 0, 0.5], ["O", "4i", 0.4768, 0, 0.2106], ["O", "8j", 0.2476, 0.1914, 0.7713]], "relaxed_in": "r²SCAN+rVV10", "starting_structure": "a calculated one from the Alexandria database"}, "ground_state": {"method": "r²SCAN+rVV10", "program": "dft", "energy_above_hull_meV_per_atom": 124, "magnetic_order": "none"}, "notes_on_the_results": {"notes": ["Every transition is moved up by 0.72 eV, which makes the least direct gap 3.49 eV, as in HSE06. That is also its band gap, to within 0.02 eV.", "The transition across r²SCAN+rVV10's least direct gap, at the zone-boundary point k = (0, 0, 0.5), is forbidden or nearly so: its Kane energy 2|p|²/m is under 0.01 eV. The first transition at that point whose mean Kane energy is 1 eV or more lies 1.80 eV higher.", "Some polarisation reaches 1 per μm at 3.51 eV, and at 4.21 eV all of them do, a spread of 0.70 eV. The first polarisation lies perpendicular to the bc plane and the last along c, 89° apart.", "Up to 10 eV, the mean ε₂, smoothed by 0.1 eV, has peaks of 6.6 at 5.3 eV, 6.9 at 5.9 eV, 6.5 at 6.9 eV and 5.8 at 8.1 eV.", "Spin–orbit coupling, which is left out, narrows the least direct gap by 0.06 eV, and may move the onsets by as much."]}, "run_times": {"this_property": ["HSE06 single point with band energies (11 atoms, 54 k-points, bands at 5 k-points): 17 s on 16 vCPUs (AMD EPYC).", "r²SCAN+rVV10 single point with independent-particle optics (11 atoms, 108 k-points, 89 bands, k·p interpolation between the k-points): 33 s on 4 vCPUs (AMD EPYC).", "r²SCAN+rVV10 single point with independent-particle optics (11 atoms, 108 k-points, 1 k-point for the optics, 19 empty bands): 16 s on 4 vCPUs (AMD EPYC).", "Together these used 7.8 vCPU-minutes."]}}